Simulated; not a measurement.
{"property": "capture of carriers at a defect's level", "host": "4H-SiC", "formula": "SiC", "space_group": "P6_3mc", "defect": "Cl on a site of C next to Si on a site of C", "symbol": "Cl_C–Si_C", "level": "(+1/0)", "lies_on": "the hexagonal site of C and the quasi-cubic site of C", "series": ["Capture at the levels of Cl_C–Si_C in 4H-SiC", "Capture at the (+1/0) level of Cl_C in 4H-SiC, alone and with a neighbouring defect", "Capture at the (+1/0) level of Si_C in 4H-SiC, alone and with a neighbouring defect"], "method": "Every value is calculated by DFT, and not measured, in our plane-wave PAW DFT code. Each is under its method's name: the screened hybrid HSE06; DD-r²SCAN, which is r²SCAN with a share of 1/ε∞ = 0.151 of unscreened exact exchange; the middle-range hybrid HISS; or plain r²SCAN, whose gap is too narrow. The cell has 160 sites, on r²SCAN's lattice, with a shifted 2×2×2 k-mesh and smooth cutoffs centred on 390 eV (HSE06, DD-r²SCAN, HISS and r²SCAN). Each charge's start came from a search of many sites, shapes and spins in r²SCAN and HSE06, on an earlier build. HSE06 relaxed those starts. To find two states that a downhill path joins, one charge's structure is then given the other charge and relaxed. Each method relaxed both states at those spins, and followed each along the line through the minima, with closed shells kept unpolarised. Lower electronic states were searched for at both minima's structures, and not at the other points. The points take a looser SCF tolerance than the default, which moved a test's energy by under 0.2 meV. Where the carrier leaves its orbital on the defect, the difference of the two curves is extended as a straight line. Levels have Kumagai and Oba's correction (Phys. Rev. B 89, 195205), and count from that method's own band edges. The ions beyond the cell are added, as a second vibration that a point charge displaces, to the relaxation energies, Huang–Rhys factors, light, barriers and cross-sections. Cross-sections follow Alkauskas, Yan and Van de Walle (Phys. Rev. B 90, 075202), on each method's anharmonic curves. All take HSE06's electron–phonon coupling with the bands within 26 meV of the edge, uncorrected for the cell's charge, and a point charge's Sommerfeld factor at HSE06's harmonic mean mass. That analysis is by our own code. There is no spin–orbit coupling, dispersion term, vibrational entropy or narrowing of the gap by vibrations.", "lab_check": {"result": "This kind missed most of the marks that were set before it was compared with measurements. Only its levels passed. The figures are HSE06's, mostly for Si, Ge and GaN, and no gate oxide or silicon nitride was checked.", "levels": "Passed in HSE06 and DD-r²SCAN, and missed in the other two. 55 of 57 were found, and missed by 0.13 eV on average (10% of the gap), and by up to 0.67. DD-r²SCAN's missed by 0.13, HISS's by 0.18 and r²SCAN's by 0.28. Differences within a host missed by 0.14 eV, which is 90% of their mean size, though those over 0.2 eV had the right sign in 93% of pairs. The only three in oxides (Ga₂O₃ and ZnO) were all about 0.4 eV too shallow (34 to 71% of their depth). HSE06's gaps of GaN and AlN are 8% too narrow, and the other hybrids' 5 to 16% too wide. Oxides' gaps may be further off.", "relaxation_energies": "Missed. 20 were too large by 0.17 eV on average (53% of the measured mean), as an offset and not a factor, and the other hybrids' were larger still. In GaN about 0.07 eV of that comes from how the measured ones are defined. Changes within a host were good to 28%, and those over 0.1 eV had the right sign in 96% of pairs. Ten phonon energies were 37% too low, largely as they leave out the ions beyond the cell.", "light": "Missed. All 16 energies were too low, by 0.45 eV on average (17%; DD-r²SCAN's missed by 12% and HISS's by 11%) and by up to 1.3 in ZnO, though changes over 0.2 eV within a host all had the right sign. Ten widths in GaN were within 11% on average, but their order was unreliable.", "cross_sections": "Missed badly. 30 of 44 got a value. The 16 that release under three times their relaxation energy were off by a median factor of 10, and by up to 10⁵. The other 14 were off by a median factor of about 6,000, and by up to 10¹⁰ or more, nearly all too low, as were all 7 at attractive centres.", "barriers": "Missed. The cross-sections' own had a value for only 11, which missed by 0.02 eV on average, or as much as their size. Of the 16 classical barriers on the curves, 8 were under 0.1 eV, and the rest were 0.12 to 2.3 eV. So a high barrier or a small cross-section here doesn't show that the real capture is slow."}, "known_error": "A random sample, of 69 levels of 25 defects, was repeated in HSE06 in a cell about twice as large, at one k-point. In gaps over 2 eV the levels moved by 0.3% of the gap on average, the relaxation energies by 1.5% of their mean and the barriers by 5% of theirs. In narrower gaps those were 1.3%, 7% and 27%, the last mostly in a few cases. Cross-sections typically moved under twofold, but at worst by over 10⁵ (in Ge). By the later, fuller set of those repeats, about one in nine distances between the minima, and one in seven Huang–Rhys factors, moved by 10% or more. Searching 26 crossings in all coordinates changed their barriers by about 20% of their mean, and lowered 5 by over 0.1 eV. In a small cell, VASP's HSE06 repeated 172 sums of the two relaxation energies to 0.3% of their mean in the wider gaps, and to 0.5% in the narrower. In one more it ended in another electronic state, and was 55% higher. A barrier that rests on an extended curve is rough. Searching 61 defects again, with three times the random moves, found a lower state at 7 of their 183 stable charges (4%).", "definitions": "Q is the mass-weighted distance along the straight line from the higher charge's minimum (x = 0) to the lower's (x = 1). A charge's relaxation energy is its energy at the other's structure above its own minimum. Its phonon energy is from the cell's curvature along Q about that minimum, and its Huang–Rhys factor counts the phonons in its relaxation. A barrier on the curves is the least classical energy at which the two states meet, with the carrier at its band's edge. Tunnelling or a crossing off the line can make a real activation energy far lower, and a repulsive centre's field adds to it. Marcus's is (released − λ)²/4λ, for the mean relaxation energy λ, where the two are within twofold. A capture is inverted if it releases more than the final charge's relaxation energy. Light's energies are vertical ones, between the level and that band's edge. They're given where they lie in the gap and both charges keep the carrier on the defect, and don't show that it glows. A width is at half height, for a Gaussian. It takes one vibration along the line for all those in the cell, and so is narrower than they would give wherever soft and stiff ones both take part. A cross-section is for direct capture by many phonons alone, into one final structure, and is the coefficient over √(3kT/m), with the density-of-states mass. It leaves out capture through excited or hydrogen-like states, other vibrations, Auger capture and light, so a real one can be far larger. The carrier is taken to be in its band, though many oxides trap holes by themselves. A host's atom between the sites, with an empty site beside it, has sometimes just swung aside by about 1 Å, with its bonds whole. A small v is a vacancy.", "notes_with_values_in_HSE06_unless_they_name_another_method": ["Some of these results are doubtful; see the notes after them."], "band_gap_eV": {"HSE06": 3.14, "DD-r²SCAN": 3.5, "HISS": 3.68, "r²SCAN": 2.61}, "level_above_valence_band_eV": {"HSE06": 2.61, "DD-r²SCAN": 2.67, "HISS": 2.94, "r²SCAN": 2.13}, "distance_between_the_minima_u½Å": {"HSE06": 1.44, "DD-r²SCAN": 1.5, "HISS": 1.52, "r²SCAN": 1.42}, "longest_move_of_an_atom_Å": {"HSE06": 0.25, "DD-r²SCAN": 0.26, "HISS": 0.26, "r²SCAN": 0.24}, "part_of_each_relaxation_energy_from_ions_beyond_the_cell_eV": 0.09, "states": [{"charge": 1, "net_spin_μB": 0, "structure_in_HSE06": "One Cl lies on a 4-fold site of C, with 4 Si at 2.23 to 2.65 Å. One Si lies on a 4-fold site of C, with 4 Si at 2.13 to 2.17 Å. Those two atoms are 3.17 Å apart. Of the host's other atoms, these have drawn together: Si–Si from 3.08 to 2.51 Å, Si–Si from 3.08 to 2.46 Å and Si–Si from 3.08 to 2.51 Å.", "relaxation_energy_eV": {"HSE06": 0.56, "DD-r²SCAN": 0.63, "HISS": 0.71, "r²SCAN": 0.48}, "phonon_energy_meV": {"HSE06": 49, "DD-r²SCAN": 51, "HISS": 52, "r²SCAN": 47}, "Huang_Rhys_factor": {"HSE06": 10.0, "DD-r²SCAN": 11.0, "HISS": 13.0, "r²SCAN": 9.1}}, {"charge": 0, "net_spin_μB": 1, "structure_in_HSE06": "One Cl lies on a 4-fold site of C, with 4 Si at 2.18 to 2.67 Å. One Si lies on a 4-fold site of C, with 4 Si at 2.13 to 2.17 Å. Those two atoms are 3.18 Å apart. Of the host's other atoms, these have drawn together: Si–Si from 3.08 to 2.50 Å, Si–Si from 3.08 to 2.46 Å and Si–Si from 3.08 to 2.51 Å.", "relaxation_energy_eV": {"HSE06": 0.45, "DD-r²SCAN": 0.58, "HISS": 0.59, "r²SCAN": 0.44}, "phonon_energy_meV": {"HSE06": 47, "DD-r²SCAN": 50, "HISS": 51, "r²SCAN": 47}, "Huang_Rhys_factor": {"HSE06": 8.4, "DD-r²SCAN": 11.0, "HISS": 11.0, "r²SCAN": 8.2}}], "electron_capture": {"reaction": "Cl_C–Si_C(+1) + e⁻ → Cl_C–Si_C(0)", "centre": "attractive", "energy_released_eV": {"HSE06": 0.53, "DD-r²SCAN": 0.83, "HISS": 0.74, "r²SCAN": 0.47}, "barrier_rests_on_an_extended_curve_in": "HSE06, DD-r²SCAN, HISS and r²SCAN", "barrier_on_the_curves_eV": {"HSE06": 0.0, "DD-r²SCAN": 0.02, "HISS": 0.0, "r²SCAN": 0.0}, "Marcus's_barrier_eV": {"HSE06": 0.0, "DD-r²SCAN": 0.02, "HISS": 0.0, "r²SCAN": 0.0}, "emitted_light_eV": {"HSE06": 0.08, "DD-r²SCAN": 0.25, "HISS": 0.14}, "absorbed_light_that_frees_the_carrier_eV": {"HSE06": 1.09, "DD-r²SCAN": 1.46, "HISS": 1.44, "r²SCAN": 0.96}, "doubts_on_the_cross_section": "An attractive centre often captures much faster through its hydrogen-like states.", "direct_multiphonon_cross_section_at_300_K_cm²": {"HSE06": 8.9e-15, "DD-r²SCAN": 5.4e-15, "HISS": 8.1e-15, "r²SCAN": 8.7e-15}, "its_range_among_the_hybrids_in_decades": 0.2, "in_HSE06": {"coupling_eV_per_u½Å": 0.015, "coupling_taken_at": "Cl_C–Si_C(0)", "Sommerfeld_factor_at_300_K": 9.5, "coefficient_at_300_K_cm³_per_s": 1.8e-07, "cross_section_cm²": {"150 K": 1.9e-14, "450 K": 5.5e-15}, "its_activation_energy_near_300_K_eV": -0.03}}, "hole_capture": {"reaction": "Cl_C–Si_C(0) + h⁺ → Cl_C–Si_C(+1)", "centre": "neutral", "energy_released_eV": {"HSE06": 2.61, "DD-r²SCAN": 2.67, "HISS": 2.94, "r²SCAN": 2.13}, "barrier_rests_on_an_extended_curve_in": "HSE06", "barrier_on_the_curves_eV": {"HSE06": "over 2.5", "DD-r²SCAN": "not found, as too few points count", "HISS": "not found, as the level stops moving", "r²SCAN": "not found, as too few points count"}, "Marcus's_barrier_eV": {"HSE06": 2.18, "DD-r²SCAN": 1.75, "HISS": 2.02, "r²SCAN": 1.52}, "emitted_light_eV": {"HSE06": 2.05, "DD-r²SCAN": 2.04, "HISS": 2.24, "r²SCAN": 1.65}, "its_width_at_0_K_eV": {"HSE06": 0.37, "DD-r²SCAN": 0.38, "HISS": 0.42, "r²SCAN": 0.34}, "absorbed_light_that_frees_the_carrier_eV": {"HSE06": 3.06, "DD-r²SCAN": 3.25, "HISS": 3.54, "r²SCAN": 2.57}, "doubts_on_the_cross_section": "In HSE06 the capture releases over three times its relaxation energy, where one vibration gives far too little, and other routes usually take over.", "direct_multiphonon_cross_section_at_300_K_cm²": {"HSE06": "under 1e-24"}, "in_HSE06": {"coupling_eV_per_u½Å": 0.0015, "coupling_taken_at": "Cl_C–Si_C(0)", "Sommerfeld_factor_at_300_K": 1.0}}, "agreement_between_methods": {"the_level_lies": {"in the gap's upper half": "HSE06, DD-r²SCAN, HISS and r²SCAN"}, "the_electron's_capture_is": {"inverted": "HSE06, DD-r²SCAN, HISS and r²SCAN"}, "the_hole's_capture_is": {"inverted": "HSE06, DD-r²SCAN, HISS and r²SCAN"}, "range_of_λ_among_the_hybrids_as_percent_of_its_mean": 25}, "atoms_in_HSE06": {"orbital_that_takes_the_carrier": "By Löwdin's projections at x = 0.5 and one k-point, which can make like atoms differ, it has 29% on Si7 (mostly p), and 24% on the half of the atoms that is furthest from the defect.", "bonds_and_near_distances_that_change_most_Å_from_+1_to_0": ["Si7–Cl1 2.229 → 2.473", "Si10–Si7 2.826 → 2.609", "Si7–Si9 2.838 → 2.622", "Si7–Si11 2.833 → 2.619", "Si2–Cl1 2.259 → 2.202", "Si6–Cl1 2.228 → 2.175"], "columns": "atom | place at x = 0, in Å from the defect's middle | move to x = 1, in Å | moments at x = 0 and 1, in μB", "nearest_atoms": ["Cl1 | 0.81 0.47 1.28 | 0.01 0.02 0.00 | 0.00 0.02", "Si1 | -0.81 -0.47 -1.28 | 0.01 0.01 0.00 | 0.00 0.00", "Si2 | 1.02 0.59 -0.96 | 0.00 0.00 0.06 | 0.00 0.00", "Si3 | -0.75 -2.49 -0.56 | 0.00 0.00 0.00 | 0.00 0.00", "Si4 | -2.53 0.60 -0.56 | 0.00 0.00 0.00 | 0.00 0.00", "Si5 | -0.75 -0.43 -3.46 | 0.00 0.00 0.00 | 0.00 0.00", "Si6 | 0.80 2.58 1.99 | 0.00 -0.03 -0.02 | 0.00 0.00", "Si7 | 2.63 -0.60 1.99 | 0.20 -0.12 0.08 | 0.00 0.25", "Si8 | -1.37 -0.79 2.12 | 0.00 0.00 0.00 | 0.00 0.02", "C1 | 2.35 -0.44 3.78 | -0.02 0.01 0.03 | 0.00 0.04", "Si9 | 3.90 -1.34 4.42 | -0.01 0.00 -0.03 | 0.00 0.07", "Si10 | 3.89 -3.12 1.87 | -0.01 0.03 0.01 | 0.00 0.07", "Si11 | 5.46 -0.44 1.87 | -0.03 -0.01 0.01 | 0.00 0.07"]}, "curves_in_HSE06": {"columns": "x | Q in u½Å | the cell's energy in eV above its own minimum, of Cl_C–Si_C(+1) | of Cl_C–Si_C(0). Brackets mark a point that the curve leaves out, as one charge's electrons are changing their state there or before it, and a dash one that wasn't obtained.", "points": ["-1.74 | -2.50 | 2.651 | –", "-1.34 | -1.94 | 1.440 | –", "-0.94 | -1.35 | 0.634 | –", "-0.50 | -0.73 | 0.168 | (0.522)", "0.00 | 0.00 | 0.000 | (0.362)", "0.25 | 0.36 | 0.035 | 0.245", "0.50 | 0.72 | 0.134 | 0.120", "0.75 | 1.08 | 0.283 | 0.032", "1.00 | 1.44 | 0.472 | 0.000", "1.53 | 2.20 | 0.982 | 0.166", "2.00 | 2.88 | 1.596 | 0.547", "2.85 | 4.11 | (3.397) | 1.849", "3.13 | 4.51 | – | 2.623"]}, "host_crystal": {"primitive_cell_Å": ["3.0779 0.0000 0.0000", "-1.5390 2.6655 0.0000", "0.0000 0.0000 10.0772"], "supercell_matrix": [[0, 4, 0], [2, -1, -1], [-5, -2, 0]], "nearest_image_Å": 12.3, "means_over_directions_in_r²SCAN": {"optical_permittivity": 6.64, "static_permittivity": 10.0, "mean_longitudinal_optical_phonon_meV": 121}, "masses_of_one_band_and_valley_in_HSE06": {"electron": {"density_of_states": 0.35, "harmonic_mean": 0.34}, "hole": {"density_of_states": 1.6, "harmonic_mean": 0.68}}}, "notes_on_the_results": {"notes_with_values_in_HSE06_unless_they_name_another_method": ["At the other charge's structure Cl_C–Si_C(+1) has a lower electronic state than the one whose values are given: by 0.11 eV in HSE06 (net spin 0 μB), 0.22 eV in DD-r²SCAN (net spin 0 μB), 0.19 eV in HISS (net spin 0 μB) and 0.13 eV in r²SCAN (net spin 0 μB).", "In the search for starts this pair at 0 lay above its separated parts at every Fermi level, so there it isn't bound, and would last only while they can't move.", "When the lowest Cl_C–Si_C(0) was given a hole, it relaxed to a state 0.06 eV above the lowest Cl_C–Si_C(+1).", "In HSE06, DD-r²SCAN, HISS and r²SCAN the carrier changes its orbital on the defect between the minima. The curves keep to one orbital, so barriers beyond that change are less sure.", "In HSE06, DD-r²SCAN and r²SCAN part of the carrier's orbital lies far from the defect's middle, so its values may depend on the cell's size.", "In HISS the level stops moving along the line before it reaches the valence band. An excited state, which an extended curve may follow, or other motions could still take it there, so this doesn't show that holes are captured slowly."]}, "run_times": ["HSE06 relaxation and search for lower electronic states in our DFT code, 4 runs (160 atoms): 24 to 46 s each on one H100.", "HSE06 in our DFT code: both charges' relaxations, the points of both curves, and the searches for lower electronic states (160 atoms): 171 s on one H100.", "HSE06 relaxation of the perfect supercell, and band edges in the primitive cell, in our DFT code (160 atoms): 12 s on one H200.", "HSE06 electron–phonon couplings with the band edges in our DFT code (160 atoms): 94 s on one H100.", "DD-r²SCAN in our DFT code: both charges' relaxations, the points of both curves, and the searches for lower electronic states (160 atoms): 201 s on one H100.", "DD-r²SCAN relaxation of the perfect supercell, and band edges in the primitive cell, in our DFT code (160 atoms): 15 s on one H100.", "HISS in our DFT code: both charges' relaxations, the points of both curves, and the searches for lower electronic states (160 atoms): 201 s on one H100.", "HISS relaxation of the perfect supercell, and band edges in the primitive cell, in our DFT code (160 atoms): 33 s on one H200.", "r²SCAN in our DFT code: both charges' relaxations, the points of both curves, and the searches for lower electronic states (160 atoms): 1,029 s on 32 vCPUs (AMD EPYC 9755).", "r²SCAN relaxation of the perfect supercell, and band edges in the primitive cell, in our DFT code (160 atoms): 17 s on 32 vCPUs (AMD EPYC)."]}